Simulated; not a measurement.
{"series": "A molecule breaks one of a surface atom's bonds (the etchant: H₂O; the proton's relay: none; the surface: amorphous SiO₂ with 4.1 OH per nm²; the site: 3; the bond: to *O (a back bond); the atom's bonds to the solid: 3)", "what_changes": "the atom's end groups", "about": "These values are gathered from the members' own records, and the series may have further members that aren't given here. A pair of members is compared in the methods that have both. The methods disagree on it if two put it in opposite orders, each by more than any stated margin, and it's otherwise too close to tell if one is within that margin. Signs are counted likewise. A percentage is null where the mean size is within the margin. Agreement between methods doesn't show that they're right.", "quantities": [{"quantity": "the barrier from the lowest earlier minimum on the surface to the saddle, in eV", "methods_and_checks": ["Plane-wave PAW DFT on slabs in the DFT code, with no zero-point terms. A learned potential proposed the structures, r²SCAN+rVV10 converged them, and any other method is a single point on those. Where 17 saddles from the same search were set against experiments, mostly for small molecules on silicon and metals, r²SCAN+rVV10's energy from the gas was off by 0.38 eV on average (70% of their mean size), and too low in 16. Against seven measured activation energies of eliminations from silanes, halodisilanes and germanes in the gas, r²SCAN+rVV10 with zero-point terms was off by 0.18 eV on average (8%), and missed our mark on the changes between like reactions (0.28 eV off, or about 100% of their mean size). On those molecules ωB97M-V (7%) and CCSD(T) (5%) met our marks. The highest step of one atom's removal didn't predict the measured activation energies of eight whole etches of Si and SiO₂, and missed our mark. Three of those, all by halogens or their atoms, had a stage for which no path to a stable product was found, and the other five were off by 0.8 eV on average (about 80%). RPBE has no dispersion term, so can put a state that dispersion binds, as it does a large adsorbed molecule, far too high. The methods' agreement is therefore also counted without it. A value “on a cluster” is a hybrid's on the slab, corrected to the named method on a cluster that is cut from it, and so isn't independent of that hybrid's."], "members": [{"member": "(OH)", "note": "Its own record lists a doubt.", "r²SCAN+rVV10": 1.71, "CCSD(T) on a cluster": 1.86, "HSE06-D3(BJ)": 1.82, "rev-vdW-DF2": 1.68, "RPBE": 1.8, "ωB97M-V": 1.78}, {"member": "F", "note": "Its own record lists a doubt.", "r²SCAN+rVV10": 1.45, "CCSD(T) on a cluster": 1.61, "HSE06-D3(BJ)": 1.49, "rev-vdW-DF2": 1.36, "RPBE": 1.49, "ωB97M-V": 1.51}], "agreement": {"margin": 0.03, "all methods but CCSD(T) on a cluster and RPBE": {"on_each_member's_sign": {"agree": 2, "disagree": 0}, "on_each_pair's_order": {"agree": 1, "disagree": 0}}, "all methods": {"on_each_member's_sign": {"agree": 2, "disagree": 0}, "on_each_pair's_order": {"agree": 1, "disagree": 0}}, "HSE06-D3(BJ) against r²SCAN+rVV10": {"on_each_member's_sign": {"agree": 2, "disagree": 0}, "on_each_pair's_order": {"agree": 1, "disagree": 0}, "mean_difference": 0.075, "mean_absolute_difference_as_percent_of_the_mean_size": 4.7, "mean_absolute_difference_in_changes_between_members_as_percent_of_their_mean_size": 26.9}, "rev-vdW-DF2 against r²SCAN+rVV10": {"on_each_member's_sign": {"agree": 2, "disagree": 0}, "on_each_pair's_order": {"agree": 1, "disagree": 0}, "mean_difference": -0.06, "mean_absolute_difference_as_percent_of_the_mean_size": 3.8, "mean_absolute_difference_in_changes_between_members_as_percent_of_their_mean_size": 23.1}, "ωB97M-V against r²SCAN+rVV10": {"on_each_member's_sign": {"agree": 2, "disagree": 0}, "on_each_pair's_order": {"agree": 1, "disagree": 0}, "mean_difference": 0.065, "mean_absolute_difference_as_percent_of_the_mean_size": 4.1, "mean_absolute_difference_in_changes_between_members_as_percent_of_their_mean_size": 3.8}, "CCSD(T) on a cluster against r²SCAN+rVV10": {"on_each_member's_sign": {"agree": 2, "disagree": 0}, "on_each_pair's_order": {"agree": 1, "disagree": 0}, "mean_difference": 0.155, "mean_absolute_difference_as_percent_of_the_mean_size": 9.8, "mean_absolute_difference_in_changes_between_members_as_percent_of_their_mean_size": 3.8}, "RPBE against r²SCAN+rVV10": {"on_each_member's_sign": {"agree": 2, "disagree": 0}, "on_each_pair's_order": {"agree": 1, "disagree": 0}, "mean_difference": 0.065, "mean_absolute_difference_as_percent_of_the_mean_size": 4.1, "mean_absolute_difference_in_changes_between_members_as_percent_of_their_mean_size": 19.2}}}, {"quantity": "the largest rise on the whole way from the reactants to the products, any desorption included, in eV", "methods_and_checks": ["Plane-wave PAW DFT on slabs in the DFT code, with no zero-point terms. A learned potential proposed the structures, r²SCAN+rVV10 converged them, and any other method is a single point on those. Where 17 saddles from the same search were set against experiments, mostly for small molecules on silicon and metals, r²SCAN+rVV10's energy from the gas was off by 0.38 eV on average (70% of their mean size), and too low in 16. Against seven measured activation energies of eliminations from silanes, halodisilanes and germanes in the gas, r²SCAN+rVV10 with zero-point terms was off by 0.18 eV on average (8%), and missed our mark on the changes between like reactions (0.28 eV off, or about 100% of their mean size). On those molecules ωB97M-V (7%) and CCSD(T) (5%) met our marks. The highest step of one atom's removal didn't predict the measured activation energies of eight whole etches of Si and SiO₂, and missed our mark. Three of those, all by halogens or their atoms, had a stage for which no path to a stable product was found, and the other five were off by 0.8 eV on average (about 80%). RPBE has no dispersion term, so can put a state that dispersion binds, as it does a large adsorbed molecule, far too high. The methods' agreement is therefore also counted without it. A value “on a cluster” is a hybrid's on the slab, corrected to the named method on a cluster that is cut from it, and so isn't independent of that hybrid's."], "members": [{"member": "(OH)", "note": "Its own record lists a doubt.", "r²SCAN+rVV10": 1.71, "CCSD(T) on a cluster": 1.86, "HSE06-D3(BJ)": 1.82, "rev-vdW-DF2": 1.68, "RPBE": 1.8, "ωB97M-V": 1.78}, {"member": "F", "note": "Its own record lists a doubt.", "r²SCAN+rVV10": 1.45, "CCSD(T) on a cluster": 1.61, "HSE06-D3(BJ)": 1.49, "rev-vdW-DF2": 1.36, "RPBE": 1.49, "ωB97M-V": 1.51}], "agreement": {"margin": 0.03, "all methods but CCSD(T) on a cluster and RPBE": {"on_each_member's_sign": {"agree": 2, "disagree": 0}, "on_each_pair's_order": {"agree": 1, "disagree": 0}}, "all methods": {"on_each_member's_sign": {"agree": 2, "disagree": 0}, "on_each_pair's_order": {"agree": 1, "disagree": 0}}, "HSE06-D3(BJ) against r²SCAN+rVV10": {"on_each_member's_sign": {"agree": 2, "disagree": 0}, "on_each_pair's_order": {"agree": 1, "disagree": 0}, "mean_difference": 0.075, "mean_absolute_difference_as_percent_of_the_mean_size": 4.7, "mean_absolute_difference_in_changes_between_members_as_percent_of_their_mean_size": 26.9}, "rev-vdW-DF2 against r²SCAN+rVV10": {"on_each_member's_sign": {"agree": 2, "disagree": 0}, "on_each_pair's_order": {"agree": 1, "disagree": 0}, "mean_difference": -0.06, "mean_absolute_difference_as_percent_of_the_mean_size": 3.8, "mean_absolute_difference_in_changes_between_members_as_percent_of_their_mean_size": 23.1}, "ωB97M-V against r²SCAN+rVV10": {"on_each_member's_sign": {"agree": 2, "disagree": 0}, "on_each_pair's_order": {"agree": 1, "disagree": 0}, "mean_difference": 0.065, "mean_absolute_difference_as_percent_of_the_mean_size": 4.1, "mean_absolute_difference_in_changes_between_members_as_percent_of_their_mean_size": 3.8}, "CCSD(T) on a cluster against r²SCAN+rVV10": {"on_each_member's_sign": {"agree": 2, "disagree": 0}, "on_each_pair's_order": {"agree": 1, "disagree": 0}, "mean_difference": 0.155, "mean_absolute_difference_as_percent_of_the_mean_size": 9.8, "mean_absolute_difference_in_changes_between_members_as_percent_of_their_mean_size": 3.8}, "RPBE against r²SCAN+rVV10": {"on_each_member's_sign": {"agree": 2, "disagree": 0}, "on_each_pair's_order": {"agree": 1, "disagree": 0}, "mean_difference": 0.065, "mean_absolute_difference_as_percent_of_the_mean_size": 4.1, "mean_absolute_difference_in_changes_between_members_as_percent_of_their_mean_size": 19.2}}}, {"quantity": "the saddle's energy from the gas, in eV", "methods_and_checks": ["Plane-wave PAW DFT on slabs in the DFT code, with no zero-point terms. A learned potential proposed the structures, r²SCAN+rVV10 converged them, and any other method is a single point on those. Where 17 saddles from the same search were set against experiments, mostly for small molecules on silicon and metals, r²SCAN+rVV10's energy from the gas was off by 0.38 eV on average (70% of their mean size), and too low in 16. Against seven measured activation energies of eliminations from silanes, halodisilanes and germanes in the gas, r²SCAN+rVV10 with zero-point terms was off by 0.18 eV on average (8%), and missed our mark on the changes between like reactions (0.28 eV off, or about 100% of their mean size). On those molecules ωB97M-V (7%) and CCSD(T) (5%) met our marks. The highest step of one atom's removal didn't predict the measured activation energies of eight whole etches of Si and SiO₂, and missed our mark. Three of those, all by halogens or their atoms, had a stage for which no path to a stable product was found, and the other five were off by 0.8 eV on average (about 80%). RPBE has no dispersion term, so can put a state that dispersion binds, as it does a large adsorbed molecule, far too high. The methods' agreement is therefore also counted without it. A value “on a cluster” is a hybrid's on the slab, corrected to the named method on a cluster that is cut from it, and so isn't independent of that hybrid's."], "members": [{"member": "(OH)", "note": "Its own record lists a doubt.", "r²SCAN+rVV10": 0.93, "CCSD(T) on a cluster": 1.16, "HSE06-D3(BJ)": 1.06, "rev-vdW-DF2": 0.94, "RPBE": 1.41, "ωB97M-V": 1.07}, {"member": "F", "note": "Its own record lists a doubt.", "r²SCAN+rVV10": 0.68, "CCSD(T) on a cluster": 0.89, "HSE06-D3(BJ)": 0.79, "rev-vdW-DF2": 0.67, "RPBE": 1.12, "ωB97M-V": 0.79}], "agreement": {"margin": 0.03, "all methods but CCSD(T) on a cluster and RPBE": {"on_each_member's_sign": {"agree": 2, "disagree": 0}, "on_each_pair's_order": {"agree": 1, "disagree": 0}}, "all methods": {"on_each_member's_sign": {"agree": 2, "disagree": 0}, "on_each_pair's_order": {"agree": 1, "disagree": 0}}, "HSE06-D3(BJ) against r²SCAN+rVV10": {"on_each_member's_sign": {"agree": 2, "disagree": 0}, "on_each_pair's_order": {"agree": 1, "disagree": 0}, "mean_difference": 0.12, "mean_absolute_difference_as_percent_of_the_mean_size": 14.9, "mean_absolute_difference_in_changes_between_members_as_percent_of_their_mean_size": 8.0}, "rev-vdW-DF2 against r²SCAN+rVV10": {"on_each_member's_sign": {"agree": 2, "disagree": 0}, "on_each_pair's_order": {"agree": 1, "disagree": 0}, "mean_difference": 0.0, "mean_absolute_difference_as_percent_of_the_mean_size": 1.2, "mean_absolute_difference_in_changes_between_members_as_percent_of_their_mean_size": 8.0}, "ωB97M-V against r²SCAN+rVV10": {"on_each_member's_sign": {"agree": 2, "disagree": 0}, "on_each_pair's_order": {"agree": 1, "disagree": 0}, "mean_difference": 0.125, "mean_absolute_difference_as_percent_of_the_mean_size": 15.5, "mean_absolute_difference_in_changes_between_members_as_percent_of_their_mean_size": 12.0}, "CCSD(T) on a cluster against r²SCAN+rVV10": {"on_each_member's_sign": {"agree": 2, "disagree": 0}, "on_each_pair's_order": {"agree": 1, "disagree": 0}, "mean_difference": 0.22, "mean_absolute_difference_as_percent_of_the_mean_size": 27.3, "mean_absolute_difference_in_changes_between_members_as_percent_of_their_mean_size": 8.0}, "RPBE against r²SCAN+rVV10": {"on_each_member's_sign": {"agree": 2, "disagree": 0}, "on_each_pair's_order": {"agree": 1, "disagree": 0}, "mean_difference": 0.46, "mean_absolute_difference_as_percent_of_the_mean_size": 57.1, "mean_absolute_difference_in_changes_between_members_as_percent_of_their_mean_size": 16.0}}}, {"quantity": "the adsorption energy, in eV", "methods_and_checks": ["Plane-wave PAW DFT on slabs in the DFT code, with no zero-point terms. A learned potential proposed the structures, r²SCAN+rVV10 converged them, and any other method is a single point on those. Where 17 saddles from the same search were set against experiments, mostly for small molecules on silicon and metals, r²SCAN+rVV10's energy from the gas was off by 0.38 eV on average (70% of their mean size), and too low in 16. Against seven measured activation energies of eliminations from silanes, halodisilanes and germanes in the gas, r²SCAN+rVV10 with zero-point terms was off by 0.18 eV on average (8%), and missed our mark on the changes between like reactions (0.28 eV off, or about 100% of their mean size). On those molecules ωB97M-V (7%) and CCSD(T) (5%) met our marks. The highest step of one atom's removal didn't predict the measured activation energies of eight whole etches of Si and SiO₂, and missed our mark. Three of those, all by halogens or their atoms, had a stage for which no path to a stable product was found, and the other five were off by 0.8 eV on average (about 80%). RPBE has no dispersion term, so can put a state that dispersion binds, as it does a large adsorbed molecule, far too high. The methods' agreement is therefore also counted without it. A value “on a cluster” is a hybrid's on the slab, corrected to the named method on a cluster that is cut from it, and so isn't independent of that hybrid's."], "members": [{"member": "(OH)", "note": "Its own record lists a doubt.", "r²SCAN+rVV10": -0.78, "CCSD(T) on a cluster": -0.7, "HSE06-D3(BJ)": -0.76, "rev-vdW-DF2": -0.74, "RPBE": -0.39, "ωB97M-V": -0.71}, {"member": "F", "note": "Its own record lists a doubt.", "CCSD(T) on a cluster": -0.71, "HSE06-D3(BJ)": -0.71, "rev-vdW-DF2": -0.69, "RPBE": -0.37, "ωB97M-V": -0.72}]}, {"quantity": "the reaction energy, in eV", "methods_and_checks": ["Plane-wave PAW DFT on slabs in the DFT code, with no zero-point terms. A learned potential proposed the structures, r²SCAN+rVV10 converged them, and any other method is a single point on those. Where 17 saddles from the same search were set against experiments, mostly for small molecules on silicon and metals, r²SCAN+rVV10's energy from the gas was off by 0.38 eV on average (70% of their mean size), and too low in 16. Against seven measured activation energies of eliminations from silanes, halodisilanes and germanes in the gas, r²SCAN+rVV10 with zero-point terms was off by 0.18 eV on average (8%), and missed our mark on the changes between like reactions (0.28 eV off, or about 100% of their mean size). On those molecules ωB97M-V (7%) and CCSD(T) (5%) met our marks. The highest step of one atom's removal didn't predict the measured activation energies of eight whole etches of Si and SiO₂, and missed our mark. Three of those, all by halogens or their atoms, had a stage for which no path to a stable product was found, and the other five were off by 0.8 eV on average (about 80%). RPBE has no dispersion term, so can put a state that dispersion binds, as it does a large adsorbed molecule, far too high. The methods' agreement is therefore also counted without it. A value “on a cluster” is a hybrid's on the slab, corrected to the named method on a cluster that is cut from it, and so isn't independent of that hybrid's."], "members": [{"member": "(OH)", "note": "Its own record lists a doubt. It's to the lowest product found. The path's own is -0.93 eV in r²SCAN+rVV10.", "r²SCAN+rVV10": -1.2, "CCSD(T) on a cluster": -1.15, "HSE06-D3(BJ)": -1.13, "rev-vdW-DF2": -1.11, "RPBE": -0.84, "ωB97M-V": -1.18}, {"member": "F", "note": "Its own record lists a doubt. It's to the lowest product found. The path's own is -1.18 eV in r²SCAN+rVV10. r²SCAN+rVV10 chose that product, and in RPBE the record's other one is lower.", "r²SCAN+rVV10": -1.27, "CCSD(T) on a cluster": -1.21, "HSE06-D3(BJ)": -1.19, "rev-vdW-DF2": -1.17, "RPBE": -0.89, "ωB97M-V": -1.25}], "agreement": {"margin": 0.03, "all methods but CCSD(T) on a cluster and RPBE": {"on_each_member's_sign": {"agree": 2, "disagree": 0}, "on_each_pair's_order": {"agree": 1, "disagree": 0}}, "all methods": {"on_each_member's_sign": {"agree": 2, "disagree": 0}, "on_each_pair's_order": {"agree": 1, "disagree": 0}}, "HSE06-D3(BJ) against r²SCAN+rVV10": {"on_each_member's_sign": {"agree": 2, "disagree": 0}, "on_each_pair's_order": {"agree": 1, "disagree": 0}, "mean_difference": 0.075, "mean_absolute_difference_as_percent_of_the_mean_size": 6.1, "mean_absolute_difference_in_changes_between_members_as_percent_of_their_mean_size": 14.3}, "rev-vdW-DF2 against r²SCAN+rVV10": {"on_each_member's_sign": {"agree": 2, "disagree": 0}, "on_each_pair's_order": {"agree": 1, "disagree": 0}, "mean_difference": 0.095, "mean_absolute_difference_as_percent_of_the_mean_size": 7.7, "mean_absolute_difference_in_changes_between_members_as_percent_of_their_mean_size": 14.3}, "ωB97M-V against r²SCAN+rVV10": {"on_each_member's_sign": {"agree": 2, "disagree": 0}, "on_each_pair's_order": {"agree": 1, "disagree": 0}, "mean_difference": 0.02, "mean_absolute_difference_as_percent_of_the_mean_size": 1.6, "mean_absolute_difference_in_changes_between_members_as_percent_of_their_mean_size": 0.0}, "CCSD(T) on a cluster against r²SCAN+rVV10": {"on_each_member's_sign": {"agree": 2, "disagree": 0}, "on_each_pair's_order": {"agree": 1, "disagree": 0}, "mean_difference": 0.055, "mean_absolute_difference_as_percent_of_the_mean_size": 4.5, "mean_absolute_difference_in_changes_between_members_as_percent_of_their_mean_size": 14.3}, "RPBE against r²SCAN+rVV10": {"on_each_member's_sign": {"agree": 2, "disagree": 0}, "on_each_pair's_order": {"agree": 1, "disagree": 0}, "mean_difference": 0.37, "mean_absolute_difference_as_percent_of_the_mean_size": 30.0, "mean_absolute_difference_in_changes_between_members_as_percent_of_their_mean_size": 28.6}}}]}